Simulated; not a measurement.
{"formula": "InP", "space_group": "F-43m", "property": "infrared spectrum", "method": {"name": "r²SCAN+rVV10, from the harmonic vibrations at Γ and the Born charges, with the response to a field in r²SCAN", "program": "dft", "known_error": "In our tests of r²SCAN on 200 measured infrared and Raman lines of 41 crystals, half of the frequencies were within 1.6% and nine in ten within 7%, soft ones worst, but no intensity was compared with a measurement."}, "notes": ["By symmetry, the optical modes are T2, seen in both Raman and infrared spectra.", "The lines are at their harmonic, transverse frequencies. Stability away from Γ wasn't calculated. Intensities are areas, averaged over directions and for a mole of the formula as it's written. A relative one has the largest as 100. Only the main shares of the kinetic energy are given."], "caution": "The crystal's structure or ground state is in some doubt; see the notes after the results.", "structure": {"cell": {"a": 5.886}, "sites": [["In", "4a", 0, 0, 0], ["P", "4c", 0.25, 0.25, 0.25]], "relaxed_in": "r²SCAN+rVV10", "starting_structure": "a measured one from the Crystallography Open Database"}, "values": {"infrared_active_lines": 1, "strongest_line_cm-1": 300, "its_intensity_km_per_mol": 788, "total_intensity_km_per_mol": 788, "highest_polar_longitudinal_frequency_cm-1": 342, "lines": [{"frequency_cm-1": 300, "symmetry": "T2", "relative_intensity": 100, "raman_active": true, "kinetic_energy": "P 79%, In 21%"}]}, "measured": ["The measured highest Raman-active phonon that isn't an LO mode is 304 cm⁻¹, at room temperature, by Raman scattering, on a single crystal (Park and Chung, Nanoscale Research Letters, 2019).", "A measured frequency includes anharmonicity, which a harmonic one leaves out, and a mode that the measurement doesn't see can lie higher.", "Measured: zone-centre LO phonon 345 cm⁻¹ (zincblende).", "Measured: zone-centre LO phonon 345 cm⁻¹ (bulk reference value).", "Measured: zone-centre LO phonon 344 cm⁻¹ (298 K)."], "ground_state": {"method": "r²SCAN+rVV10", "program": "dft", "energy_above_hull_meV_per_atom": 0, "magnetic_order": "none"}, "notes_on_the_results": {"notes": ["The measured lines, matched by symmetry and order, are from Park and Chung (PMC6883012; at 300 K).", "The Born charges, as means over directions and each element's atoms, are 2.56 for In and −2.56 for P. A flat surface's strongest phonon polariton, at which the permittivity is −1, lies at 338 cm⁻¹.", "The remaining notes are on the crystal's structure and ground state.", "At its size, the gap in r²SCAN+rVV10 is typically 20 to 40% too narrow, by our tests, and can be under half the real one."]}, "run_times": {"this_property": ["r²SCAN+rVV10 finite-difference Γ-point phonons with their ground state (2 atoms, 432 k-points): 15 s on 4 vCPUs (Intel Xeon).", "r²SCAN DFPT permittivity and Born charges with their ground state (2 atoms, 432 k-points, 1,536-point k-mesh for the field's response in a reduced basis): 64 s on 4 vCPUs (Intel Xeon).", "Together these used 5.3 vCPU-minutes."]}}